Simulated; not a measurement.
{"formula": "Lu2RhIr", "space_group": "Fm-3m", "property": "plasma frequency and Fermi velocity", "method": {"name": "r²SCAN", "program": "The DFT code and BoltzTraP2 26.3.1", "known_error": "In our tests on 28 metals, its plasma frequencies missed the measured ones by 13% in the median and were mostly too high, most of all in the magnets Fe and FeSn, at 1.7 and 2.6 times the measured."}, "notes": ["BoltzTraP2 interpolated the bands from 1540 irreducible k-points. The sums over the Fermi surface are at 300 K, without spin–orbit coupling. The plasma frequency is Drude's, unscreened. All electrons are taken to have one mean free path λ, which isn't calculated. Correlations that make electrons heavier are left out."], "structure": {"cell": {"a": 6.667}, "sites": [["Lu", "8c", 0.25, 0.25, 0.25], ["Rh", "4a", 0, 0, 0], ["Ir", "4b", 0.5, 0.5, 0.5]], "relaxed_in": "r²SCAN", "starting_structure": "a calculated one from the Materials Project"}, "values": {"plasma_frequency_eV": 4.05, "rms_fermi_velocity_1e5_m_per_s": 6.15, "resistivity_times_mean_free_path_1e-16_ohm_m2": 19.9}, "ground_state": {"method": "r²SCAN", "program": "dft", "energy_above_hull_meV_per_atom": 0, "magnetic_order": "none"}, "notes_on_the_results": {"notes": ["On their own k-mesh, these sums have 0.31 states per eV and atom at the Fermi level."]}, "run_times": {"this_property": ["r²SCAN single point with band energies, 10 runs (4 atoms, 9×9×9 k-mesh): from 13 s (bands at 256 k-points) to 50 s (bands at 770 k-points) on 4 vCPUs (Intel Xeon), summing to 4.1 min.", "BoltzTraP2, band interpolation and Boltzmann transport, 5 runs (4 atoms, 4 bands): from 9 s (45 irreducible k-points) to 39 s (1,540 irreducible k-points) on 4 vCPUs (Intel Xeon), summing to 82 s.", "Together these used 22 vCPU-minutes."]}}